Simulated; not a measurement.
{"material": "amorphous Si₁₅Ge₆Se₅₄Te₂₅", "nominal_atomic_percent": {"Ge": 6.0, "Se": 54.0, "Si": 15.0, "Te": 25.0}, "how_its_cells_were_made": "A learned potential (a NEP) cooled 6 melts of about 100 atoms (starting temperature 1200 K) at 0.7 K/ps, under 0.3 GPa, and another, PET-MAD, annealed them. VASP, in r²SCAN+rVV10 without spin, then relaxed each glass's atoms and volume at 0 K. The melts were cooled under a load, which was chosen to bring six trial glasses near their measured densities. So fast a quench leaves more disorder than a real glass has, and the composition may really crystallise or unmix.", "cell": "Number 3 of 6. One cell's values scatter about the glass's.", "atoms_in_the_cell": {"Ge": 6, "Se": 54, "Si": 15, "Te": 25}, "structure": {"method": "A learned potential's quench, last relaxed in r²SCAN+rVV10 by our DFT code.", "cubic_cell_side_angstrom": 14.902, "positions_angstrom": {"Ge": [[1.94, 11.04, 5.35], [5.61, 12.47, 9.48], [4.62, 12.68, 13.18], [13.05, 0.46, 2.43], [1.11, 7.52, 5.82], [0.5, 5.24, 1.16]], "Se": [[13.26, 5.75, 12.12], [2.26, 12.82, 12.82], [5.37, 2.1, 7.9], [3.62, 3.11, 11.36], [2.7, 1.59, 4.88], [6.13, 0.84, 3.46], [0.79, 4.11, 3.23], [8.91, 1.62, 8.96], [14.43, 0.47, 0.49], [8.79, 5.3, 8.3], [9.96, 10.75, 12.64], [11.71, 5.13, 5.51], [5.22, 10.72, 7.9], [2.44, 10.48, 0.55], [12.53, 2.68, 3.12], [0.37, 10.98, 3.55], [0.43, 13.05, 9.53], [10.53, 7.33, 13.9], [14.53, 2.9, 6.39], [11.11, 1.67, 6.36], [7.62, 7.11, 11.66], [2.61, 13.81, 2.41], [2.74, 10.42, 10.07], [14.08, 7.76, 4.47], [11.96, 4.06, 9.03], [10.21, 13.94, 11.31], [4.64, 4.16, 2.76], [3.16, 6.49, 5.16], [13.94, 14.58, 4.5], [11.76, 7.7, 7.81], [13.17, 6.06, 1.1], [10.97, 14.25, 2.13], [13.46, 12.44, 12.69], [3.89, 14.08, 9.56], [7.6, 13.28, 8.5], [0.93, 3.76, 14.24], [12.29, 11.0, 9.71], [1.57, 9.49, 7.07], [5.23, 14.88, 13.72], [9.11, 7.82, 4.7], [11.13, 10.39, 1.28], [0.76, 9.7, 11.17], [2.31, 6.79, 1.47], [13.52, 9.17, 13.77], [0.14, 6.13, 7.48], [5.42, 14.07, 5.08], [3.9, 10.68, 4.05], [2.06, 13.22, 6.28], [9.79, 3.75, 11.86], [5.76, 3.57, 6.11], [8.84, 9.67, 7.95], [5.96, 11.49, 11.61], [4.11, 7.42, 10.49], [7.76, 11.42, 5.12]], "Si": [[3.22, 14.27, 4.58], [2.7, 5.35, 3.22], [11.49, 12.07, 11.58], [4.74, 2.47, 4.35], [12.79, 6.99, 13.96], [11.26, 9.5, 14.09], [14.25, 11.47, 10.77], [2.43, 12.64, 10.56], [9.8, 3.66, 9.6], [13.06, 1.7, 5.12], [7.36, 11.3, 7.36], [13.17, 6.71, 6.27], [10.95, 5.58, 7.63], [9.34, 9.86, 5.72], [2.37, 11.52, 2.56]], "Te": [[0.87, 5.61, 12.52], [10.98, 14.16, 14.47], [5.88, 5.56, 10.64], [11.62, 10.74, 5.14], [7.66, 6.66, 1.05], [14.88, 0.94, 8.0], [9.77, 14.59, 5.46], [5.7, 8.11, 2.52], [3.83, 7.62, 13.0], [11.2, 12.76, 6.97], [12.51, 1.53, 14.1], [8.56, 10.34, 1.48], [14.54, 2.28, 10.43], [7.93, 2.51, 1.41], [11.15, 0.39, 9.22], [9.0, 4.84, 2.57], [3.55, 3.65, 8.93], [6.62, 7.43, 5.01], [6.48, 3.58, 14.22], [1.77, 1.27, 11.69], [6.4, 8.52, 13.5], [7.79, 12.98, 1.7], [7.6, 2.36, 12.07], [4.91, 11.14, 0.41], [7.77, 14.34, 14.16]]}}, "density": {"method": "The volume that VASP's r²SCAN+rVV10 gave after the learned potential's quench.", "known_error": "It was about 4% under the measured density in 32 chalcogenide glasses and films.", "g_per_cm3": 4.17}, "thermal_conductivity": {"method": "Calculated by the harmonic theory of Allen and Feldman, in r²SCAN+rVV10 without spin, by our plane-wave PAW DFT code. That relaxed the cell's atoms again at its volume, to 0.003 eV/Å, and found its force constants by perturbation theory, at 300 eV and Γ. They were interpolated to 4×4×4 wavevectors, with the long-ranged forces of the Born charges. A mode's diffusivity sums its couplings to the others by the heat flux, and we gave that sum's delta function a Gaussian's standard deviation of 0.38 meV, which is four spacings of the lower half of the modes. The modes have Bose–Einstein statistics, and the structure is frozen at every temperature. Anharmonicity, the long free paths of sound waves, any electrons' heat and a film's interfaces are left out.", "known_error": "It usually reads low, and it failed its check on changes. For about 35 chalcogenide glasses and films at room temperature, it gave a median of about 0.75 of the measured value, and 0.6 to 1.15 for eight in ten. Most bulk selenides read about 0.7, as did Ge₂Sb₂Te₅, the best-measured film, while one laboratory's films and two Te-rich glasses mostly read high. It followed the changes among bulk Ge–Ga–Se glasses, but among like tellurides it did worse than assuming none. Other temperatures are unchecked, and many such glasses soften or crystallise below 600 K.", "at_300_k_w_per_m_k": 0.108, "along_x_y_and_z_at_300_k_w_per_m_k": [0.0966, 0.118, 0.11], "by_temperature_w_per_m_k": {"100 K": 0.0993, "150 K": 0.104, "200 K": 0.106, "250 K": 0.107, "300 K": 0.108, "400 K": 0.109, "500 K": 0.11, "600 K": 0.11}}, "dielectric_response": {"method": "Perturbation theory in r²SCAN+rVV10 by our DFT code, on one shifted k-point, with the ions' part from the harmonic modes at Γ. One soft mode can dominate that part in a cell.", "known_error": "These weren't checked against measurements, and defect levels in a quenched cell's gap can inflate them. In 99 chalcogenide cells the electronic constant was a median 6% above that of a method in VASP, and the static one 9%. In this cell, the program warned that the k-points may be too few for this response.", "electronic_dielectric_constant": 6.79, "static_dielectric_constant": 9.55, "mean_born_charges_e": {"Ge": 2.36, "Se": -1.08, "Si": 2.38, "Te": 0.34}}, "run_times": ["r²SCAN+rVV10 relaxation, perturbation theory with a field and Allen–Feldman sums in our DFT code (100 atoms): 1,090 s on 16 vCPUs (AMD EPYC)."]}